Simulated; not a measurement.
{"formula": "Bi2Mo2O9", "space_group": "P2_1/c", "property": "relaxed structure and ground state", "method": {"name": "optB88-vdW", "program": "VASP 6.6.1", "in_general": "The crystal is relaxed with density functional theory in VASP, a plane-wave PAW code, using optB88-vdW, a nonlocal van der Waals functional, with spin. DFT starts from a learned potential's guess (PET-MAD or PET-OMat) where that lies near the starting structure, and from the starting structure too where the guess goes far. A few collinear magnetic orders are tried wherever a moment survives, and the relaxation keeps the starting symmetry unless such an order lowers it. All this is at 0 K, for perfectly ordered crystals, without zero-point energy, spin–orbit coupling or a Hubbard U. VASP gives the energies, forces and stresses, and our own optimiser moves the atoms and the cell, with the stress corrected for the finite cutoff.", "caveats": ["Spin–orbit coupling, which is left out, may narrow this gap. In our tests on 266 insulators with bismuth, pooled over methods from PBE and r²SCAN to hybrids and G₀W₀, it took 0.45 eV off the gap in the median, and up to 1.7."]}, "values": {"volume_Å3_per_atom": 14.99, "density_g_per_cm3": 6.43, "formation_energy_eV_per_atom": -1.938, "band_gap_eV": 2.66, "least_direct_gap_eV": 2.69, "magnetic_order": "none"}, "structure": {"cell": {"a": 11.923, "b": 10.874, "c": 16.9, "beta": 134.66}, "sites": [["Bi", "4e", 0.0038, 0.1228, 0.2446], ["Bi", "4e", 0.338, 0.624, 0.2528], ["Bi", "4e", 0.3463, 0.6226, 0.6022], ["Bi", "4e", 0.3538, 0.1215, 0.5994], ["Mo", "4e", 0.0037, 0.6248, 0.9203], ["Mo", "4e", 0.0035, 0.6288, 0.5869], ["Mo", "4e", 0.329, 0.6233, 0.9175], ["Mo", "4e", 0.3367, 0.1314, 0.919], ["O", "4e", 0.0849, 0.2411, 0.682], ["O", "4e", 0.0854, 0.5058, 0.9008], ["O", "4e", 0.0966, 0.0081, 0.9083], ["O", "4e", 0.0961, 0.7447, 0.6936], ["O", "4e", 0.1424, 0.2064, 0.0398], ["O", "4e", 0.1492, 0.0526, 0.5987], ["O", "4e", 0.1535, 0.5641, 0.5998], ["O", "4e", 0.1667, 0.6892, 0.0565], ["O", "4e", 0.2072, 0.514, 0.8076], ["O", "4e", 0.2167, 0.2523, 0.9003], ["O", "4e", 0.2183, 0.7443, 0.9095], ["O", "4e", 0.2223, 0.0111, 0.8186], ["O", "4e", 0.4324, 0.5451, 0.0444], ["O", "4e", 0.4448, 0.0631, 0.054], ["O", "4e", 0.4542, 0.6953, 0.9063], ["O", "4e", 0.4564, 0.1885, 0.9014], ["O", "4e", 0.4699, 0.7379, 0.7524], ["O", "4e", 0.4736, 0.0064, 0.7486]], "relaxed_in": "optB88-vdW", "starting_structure": "a measured one from the Crystallography Open Database", "before_relaxation": {"space_group": "P2_1/c", "cell": {"a": 11.899, "b": 10.813, "c": 16.86, "beta": 134.76}, "sites": [["Bi", "4e", 0.0027, 0.1232, 0.2441], ["Bi", "4e", 0.3408, 0.6228, 0.253], ["Bi", "4e", 0.345, 0.6229, 0.6033], ["Bi", "4e", 0.3566, 0.1209, 0.6002], ["Mo", "4e", 0.0053, 0.625, 0.9216], ["Mo", "4e", 0.0079, 0.6272, 0.5893], ["Mo", "4e", 0.3301, 0.623, 0.9173], ["Mo", "4e", 0.3365, 0.1321, 0.9209], ["O", "4e", 0.075, 0.241, 0.674], ["O", "4e", 0.079, 0.505, 0.899], ["O", "4e", 0.091, 0.006, 0.907], ["O", "4e", 0.098, 0.74, 0.694], ["O", "4e", 0.137, 0.2, 0.038], ["O", "4e", 0.143, 0.056, 0.595], ["O", "4e", 0.158, 0.563, 0.605], ["O", "4e", 0.168, 0.687, 0.056], ["O", "4e", 0.211, 0.512, 0.808], ["O", "4e", 0.214, 0.249, 0.899], ["O", "4e", 0.22, 0.743, 0.909], ["O", "4e", 0.227, 0.011, 0.823], ["O", "4e", 0.432, 0.546, 0.044], ["O", "4e", 0.436, 0.066, 0.053], ["O", "4e", 0.449, 0.692, 0.903], ["O", "4e", 0.453, 0.187, 0.903], ["O", "4e", 0.467, 0.739, 0.752], ["O", "4e", 0.472, 0.007, 0.745]]}}, "measured": ["The calculation began from the structure of COD 1529758 (Chen and Sleight, Journal of Solid State Chemistry, 1986)."], "notes_on_the_results": {"notes": ["Relaxed Bi₂Mo₂O₉: space group P2_1/c, 104 atoms in the primitive cell, 14.99 Å³ per atom, 6.43 g/cm³", "Neighbours: Bi1 has 8 O at 2.37 to 2.55 Å [BiO₈ square antiprism]. Bi2 and Bi3 have 8 O at 2.18 to 2.84 Å. Bi4 has 8 O (2 at 2.21 and 6 at 2.49 to 2.89 Å, the nearest two 72° apart). Mo1, Mo2, Mo3 and Mo4 have 4 O at 1.76 to 1.81 Å [MoO₄ tetrahedron, angles 105 to 116°]. O1, O7, O9, O13 and O16 have 1 Mo at 1.76 to 1.79 Å and 1 Bi at 2.36 to 2.50 Å (Mo–O–Bi 132 to 142°). O2, O3, O10, O11 and O14 have 1 Mo at 1.79 to 1.81 Å and 2 Bi (1 at 2.41 to 2.50 and 1 at 2.73 to 2.89 Å). O4, O6, O8, O12 and O15 have 1 Mo at 1.79 to 1.81 Å and 2 Bi at 2.48 to 2.73 Å. O5 has 1 Mo at 1.76 Å and 1 Bi at 2.70 Å (Mo–O–Bi 131°). O17 and O18 have 3 Bi at 2.18 to 2.23 Å. The shortest Bi–Bi distance is 3.59 Å, Bi–Mo 3.82 Å and Mo–Mo 3.87 Å.", "Formation energy: −1.938 eV per atom, from rhombohedral Bi (space group R-3m), bcc Mo (space group Im-3m) and O₂ molecules.", "Magnetism: no moments survive from a start with parallel spins.", "Band gap (optB88-vdW): 2.66 eV, indirect, from the zone-boundary point k = (0, 0, 0.5) to a point near k = (0.05, 0, 0.11). At their nearest, the two edges' k-points lie 0.18 Å⁻¹ apart. The least direct gap is 2.69 eV, at a point near k = (0.1, 0, 0.19). Spin–orbit coupling, which is left out, may narrow this gap. In our tests on 266 insulators with bismuth, pooled over methods from PBE and r²SCAN to hybrids and G₀W₀, it took 0.45 eV off the gap in the median, and up to 1.7. Here k is in the reciprocal axes of the conventional cell."]}, "run_times": {"this_calculation": ["The learned potential PET-MAD, first guess at the structure, which DFT may not use (104 atoms): 50 s on 4 vCPUs (AMD EPYC).", "VASP, optB88-vdW single point, 2 runs (104 atoms): 50 min (4 k-points, spin-polarised, light settings) and 1.9 h (3×3×3 k-mesh) on 32 vCPUs.", "The learned potential PET-OMat, finite-difference Hessian to precondition DFT's relaxation (104 atoms): 72 s on 4 vCPUs (AMD EPYC).", "VASP, optB88-vdW relaxation (104 atoms, 4 k-points, 4 steps): 2.0 h on 32 vCPUs (AMD EPYC).", "VASP, optB88-vdW single point with band energies (104 atoms, 8 k-points, bands at 108 k-points): 6.6 h on 32 vCPUs (AMD EPYC).", "Together these used 363 vCPU-hours."]}}